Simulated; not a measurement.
{"formula": "Rb5P4", "space_group": "C2/m", "property": "relaxed structure and formation energy", "method": {"name": "r²SCAN+rVV10", "program": "dft"}, "notes": ["The hull is built from a list of measured and predicted phases of these elements, in the same method. Most of those were relaxed by a learned potential and then loosely by DFT, which in a few left the potential's cell as it was.", "A label such as Rb1 counts that element's sites, in the structure's order.", "The formation energy is relative to bcc Rb and black P (measured enthalpies usually start from red P or else from white P, which lies higher).", "Our list of phases has no other structure of this formula, so none was compared.", "Its gap is called direct or indirect in the zone of the magnetic cell, which is twice as large as the crystal's primitive cell and folds its bands.", "r²SCAN+rVV10 can choose the wrong magnetic order, or give one to a crystal that really has none."], "caution": "Some of these results are doubtful; see the notes after them.", "structure": {"cell": {"a": 11.541, "b": 5.387, "c": 10.31, "beta": 118.4}, "sites": [["Rb", "2a", 0, 0, 0], ["Rb", "4i", 0.1264, 0, 0.4264], ["Rb", "4i", 0.2462, 0, 0.835], ["P", "4i", 0.4129, 0, 0.3872], ["P", "4i", 0.4694, 0, 0.2129]], "relaxed_in": "r²SCAN+rVV10", "before_relaxation": {"source": "a calculated one, made by putting other elements into a structure from the Materials Project or the Crystallography Open Database and relaxing it with the learned potential PET-OMat", "space_group": "C2/m", "cell": {"a": 12.136, "b": 5.347, "c": 10.327, "beta": 114.75}, "sites": [["Rb", "2a", 0, 0, 0], ["Rb", "4i", 0.118, 0, 0.4111], ["Rb", "4i", 0.2411, 0, 0.8302], ["P", "4i", 0.4174, 0, 0.396], ["P", "4i", 0.4633, 0, 0.2101]]}}, "values": {"formation_energy_eV_per_atom": -0.522, "energy_above_hull_meV_per_atom": 0, "cohesive_energy_eV_per_atom": 2.56, "band_gap_eV": 0.25, "gap_is_direct": false, "least_direct_gap_eV": 0.44, "density_g_per_cm3": 3.25, "volume_Å3_per_atom": 31.33, "magnetic_order": "antiferromagnetic", "kind_of_order_is_decided_in_this_method": true, "net_moment_μB_per_formula_unit": 0.0, "dimensions_of_bonding": 3, "is_polar": false, "nearest_neighbours_Å": {"P–P": 2.18, "Rb–P": 3.4}, "neighbours": {"Rb1": "4 P at 3.60 Å [RbP₄ square, angles 83 to 97°]", "Rb2": "7 P at 3.40 to 3.54 Å", "Rb3": "6 P (2 at 3.45, 1 at 3.50 and 3 at 3.54 Å)", "P1": "2 P at 2.18 and 2.24 Å (113° apart) and 7 Rb at 3.45 to 3.54 Å", "P2": "1 P at 2.18 Å and 8 Rb at 3.40 to 3.60 Å"}, "shortest_distances_of_other_pairs_Å": {"Rb–Rb": 3.69}, "lowest_mixture_of_other_formulas": [{"formula": "Rb4P3", "space_group": "Cmcm", "share_of_atoms": 0.778, "formation_energy_eV_per_atom": -0.501, "structure_is_by_analogy": true}, {"formula": "RbP", "space_group": "P2_12_12_1", "share_of_atoms": 0.222, "formation_energy_eV_per_atom": -0.534, "structure_is_by_analogy": true}], "energy_above_that_mixture_meV_per_atom": -13}, "notes_on_the_results": {"notes": ["DFT reaches this structure both by itself and after a learned potential has taken the relaxation's first steps. No distortion of lower symmetry was looked for, except any that an order of spins or orbitals brings, so the crystal may be unstable against one.", "In r²SCAN+rVV10, a gap as narrow as this crystal's is often half the real one, or less."], "on_the_method": {"known_error": "On compounds with a large volume per atom in our tests, it missed measured formation enthalpies by 0.06 eV per atom and volumes by 1.7% on average. Its competing phases and elements may have used any of our builds. Put on one zero, their energies agreed within 0.13 meV per atom in nine of ten, but about one magnetic run in fifty ended in another state."}}, "run_times": {"relaxation_and_ground_state": ["The learned potential PET-MAD, first guess at the structure, which DFT may not use (9 atoms): 16 s on 4 vCPUs (AMD EPYC).", "r²SCAN+rVV10 single point, 4 runs (9 atoms): from 13 s (144 k-points, light settings) to 20 s (30 k-points, spin-polarised) on 4 vCPUs (Intel Xeon), summing to 66 s.", "r²SCAN+rVV10 single point, 10 runs: from 4 s (9 atoms, 120 k-points, spin-polarised, light settings) to 57 s (18 atoms, 192 k-points, spin-polarised) on 16 vCPUs, summing to 3.0 min.", "r²SCAN+rVV10 relaxation, 4 runs (9 atoms): from 10 s (64 k-points, 7 steps) to 17 s (144 k-points, spin-polarised, 5 steps) on 16 vCPUs (Intel Xeon), summing to 55 s.", "r²SCAN+rVV10 single point with band energies, 3 runs (18 atoms, 192 k-points, spin-polarised): from 51 s (bands at 85 k-points) to 57 s (bands at 156 k-points) on 16 vCPUs (Intel Xeon), summing to 2.7 min.", "Together these used 1.8 vCPU-hours."]}}